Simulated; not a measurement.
{"formula": "La2Ti3O9", "space_group": "P-1", "property": "elastic stiffness", "method": {"name": "r²SCAN, from the stresses under strains of about 1% with the atoms relaxed, at 0 K", "program": "dft", "known_error": "In our tests of r²SCAN on semiconductors and insulators without moments, the bulk modulus was typically 6% from the measured one (167 crystals), and the shear modulus 4%, mostly too high (57)."}, "notes": ["The constants are the independent ones, in Voigt's notation, with x along a and y in the plane of a and b.", "The first three moduli are a polycrystal's, as Hill's means of Reuss's and Voigt's bounds, and they give the sound speeds and the Debye temperature. The hydrostatic bulk modulus is a single crystal's, in the limit of zero pressure. The minimum conductivity is Cahill's estimate of what vibrations alone would carry in the same solid fully disordered, at high temperature, and isn't the crystal's.", "An elastically stable crystal can still have unstable vibrations.", "The remaining notes are on the crystal's structure and ground state.", "In a wide-gap oxide of Ti, V, Nb, Ta, Mo or W, the gap in r²SCAN is typically 0 to 15% below the measured edge of absorption, by our tests."], "caution": "The crystal's structure or ground state is in some doubt; see the notes after the results.", "structure": {"cell": {"a": 5.839, "b": 7.977, "c": 8.858, "alpha": 108.43, "beta": 107.52, "gamma": 90.92}, "sites": [["La", "2i", 0.1206, 0.1924, 0.2147], ["La", "2i", 0.1937, 0.8171, 0.4193], ["Ti", "2i", 0.2378, 0.5218, 0.0058], ["Ti", "2i", 0.343, 0.4946, 0.6566], ["Ti", "2i", 0.424, 0.078, 0.8505], ["O", "2i", 0.005, 0.6703, 0.0555], ["O", "2i", 0.1191, 0.0055, 0.6908], ["O", "2i", 0.1572, 0.5655, 0.7953], ["O", "2i", 0.1448, 0.3072, 0.4988], ["O", "2i", 0.286, 0.9958, 0.0018], ["O", "2i", 0.3457, 0.5408, 0.2395], ["O", "2i", 0.4222, 0.6771, 0.6017], ["O", "2i", 0.4217, 0.9757, 0.3115], ["O", "2i", 0.4449, 0.3241, 0.9324]], "relaxed_in": "r²SCAN", "starting_structure": "a calculated one from the Materials Project"}, "values": {"bulk_modulus_GPa": 131, "shear_modulus_GPa": 39.2, "young_modulus_GPa": 107, "poisson_ratio": 0.36, "elastically_stable": true, "elastic_constants_GPa": {"C11": 239, "C12": 117, "C13": 92.7, "C22": 157, "C23": 95.8, "C33": 215, "C44": 47.4, "C55": 21.9, "C66": 50.7, "C14": 9.3, "C15": 9.3, "C16": -1.3, "C24": -11.1, "C25": 5.0, "C26": -13.6, "C34": -13.2, "C35": -1.6, "C36": -11.2, "C45": -7.9, "C46": 2.8, "C56": 6.7}, "density_g_per_cm3": 5.07, "hydrostatic_bulk_modulus_GPa": 127, "bulk_modulus_bounds_GPa": [127, 136], "shear_modulus_bounds_GPa": [34.0, 44.4], "universal_anisotropy_index": 1.6, "bulk_over_shear_modulus": 3.35, "young_moduli_along_x_y_z_GPa": [136, 80.6, 149], "linear_compressibilities_along_x_y_z_per_TPa": [1.15, 4.35, 2.37], "longitudinal_sound_speed_km_per_s": 6.02, "transverse_sound_speed_km_per_s": 2.78, "mean_sound_speed_km_per_s": 3.13, "debye_temperature_K": 394, "minimum_lattice_thermal_conductivity_W_per_m_K": 1.2}, "ground_state": {"method": "r²SCAN", "program": "dft", "energy_above_hull_meV_per_atom": 46, "magnetic_order": "none"}, "notes_on_the_results": {"notes": ["The remaining notes are on the crystal's structure and ground state.", "Another structure of this formula, one from the Materials Project in space group C2, lies 16 meV per atom below the crystal."]}, "run_times": {"this_property": ["r²SCAN relaxation in a fixed cell for the elastic constants, 13 runs (28 atoms, 48 k-points): from 22 s (3 steps) to 50 s (6 steps) on 16 vCPUs (AMD EPYC), summing to 7.7 min."]}}